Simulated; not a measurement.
{"formula": "TiNi6Zn3", "space_group": "P2_1/m", "property": "electric field gradients and quadrupole couplings", "method": {"name": "r²SCAN", "program": "our DFT code", "known_error": "In our tests on 74 crystals, 83 quadrupole couplings of various elements lay typically 10% from the measured ones, and within 25% four times in five, though small ones can be far off."}, "notes": ["The gradients are for atoms at rest. Vzz is the tensor's principal value of largest size. A coupling is the size of eQVzz/h, for the isotope's tabulated quadrupole moment Q (Stone, IAEA, INDC(NDS)-0833, 2021). A site's number counts its element's sites in the structure's order."], "caution": "Some of these results are doubtful; see the notes after them.", "structure": {"cell": {"a": 7.7, "b": 3.694, "c": 8.175, "beta": 94.25}, "sites": [["Ti", "2e", 0.0604, 0.25, 0.3791], ["Ni", "2e", 0.1478, 0.25, 0.7035], ["Ni", "2e", 0.3592, 0.25, 0.3014], ["Ni", "2e", 0.5481, 0.25, 0.8983], ["Ni", "2e", 0.7505, 0.25, 0.4967], ["Ni", "2e", 0.8469, 0.25, 0.794], ["Ni", "2e", 0.9489, 0.25, 0.0916], ["Zn", "2e", 0.2486, 0.25, 0.0118], ["Zn", "2e", 0.448, 0.25, 0.6016], ["Zn", "2e", 0.6545, 0.25, 0.194]], "relaxed_in": "r²SCAN", "starting_structure": "a calculated one from the Alexandria database"}, "values": {"sites": {"Ti": {"Vzz_1e21_V_per_m2": 0.88, "asymmetry": 0.14, "isotope": "49Ti", "quadrupole_coupling_size_MHz": 5.26, "highest_NQR_line_MHz": 1.13}, "Ni1": {"Vzz_1e21_V_per_m2": 3.04, "asymmetry": 0.92, "isotope": "61Ni", "quadrupole_coupling_size_MHz": 11.9, "highest_NQR_line_MHz": 6.74}, "Ni2": {"Vzz_1e21_V_per_m2": 3.66, "asymmetry": 0.24, "isotope": "61Ni", "quadrupole_coupling_size_MHz": 14.3, "highest_NQR_line_MHz": 7.24}, "Ni3": {"Vzz_1e21_V_per_m2": 2.68, "asymmetry": 0.24, "isotope": "61Ni", "quadrupole_coupling_size_MHz": 10.5, "highest_NQR_line_MHz": 5.29}, "Ni4": {"Vzz_1e21_V_per_m2": 2.65, "asymmetry": 0.84, "isotope": "61Ni", "quadrupole_coupling_size_MHz": 10.4, "highest_NQR_line_MHz": 5.76}, "Ni5": {"Vzz_1e21_V_per_m2": -3.73, "asymmetry": 0.6, "isotope": "61Ni", "quadrupole_coupling_size_MHz": 14.6, "highest_NQR_line_MHz": 7.73}, "Ni6": {"Vzz_1e21_V_per_m2": 2.57, "asymmetry": 0.26, "isotope": "61Ni", "quadrupole_coupling_size_MHz": 10.1, "highest_NQR_line_MHz": 5.09}, "Zn1": {"Vzz_1e21_V_per_m2": -1.09, "asymmetry": 0.4, "Vzz_axis": "at 31° to its shortest bond (to Ni)", "isotope": "67Zn", "quadrupole_coupling_size_MHz": 3.23, "highest_NQR_line_MHz": 0.94}, "Zn2": {"Vzz_1e21_V_per_m2": -2.0, "asymmetry": 0.21, "Vzz_axis": "at 50° to its shortest bond (to Ni)", "isotope": "67Zn", "quadrupole_coupling_size_MHz": 5.9, "highest_NQR_line_MHz": 1.75}, "Zn3": {"Vzz_1e21_V_per_m2": -1.88, "asymmetry": 0.28, "Vzz_axis": "at 49° to its shortest bond (to Ni)", "isotope": "67Zn", "quadrupole_coupling_size_MHz": 5.56, "highest_NQR_line_MHz": 1.64}}}, "ground_state": {"method": "r²SCAN", "program": "our DFT code", "energy_above_hull_meV_per_atom": 60, "magnetic_order": "none"}, "notes_on_the_results": {"notes": ["The gradient at Ni1, Ni2, Ni3, Ni4, Ni5 and Ni6 is less sure than the known error says. In our repeats of gradients over 0.3 × 10²¹ V/m² that passed our other checks, our DFT code's and VASP's sizes differed by over a quarter at 17 of 48 sites of Ni and 12 of 44 of Ir, against 4% of all others.", "At Ti, Ni1, Ni2, Ni3, Ni4, Ni5 and Ni6, a coarser mesh of k-points may change the gradient by up to a quarter, or by 0.04 × 10²¹ V/m² where it is small.", "Where the asymmetry is near 1, Vzz's sign and axis say little."]}, "run_times": {"this_property": ["Our DFT code, r²SCAN single point with electric field gradients, 2 runs (20 atoms): 42 s (378 k-points) and 3.2 min (810 k-points) on 16 vCPUs (Intel Xeon)."]}}